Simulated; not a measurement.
{"formula": "Pd5TlP", "space_group": "P4/mmm", "property": "orbital make-up of the electronic states", "method": {"name": "r²SCAN, with Löwdin's projections of the states", "program": "our DFT code", "known_error": "In our tests on 61 crystals, our DFT code and VASP agreed within 0.05 eV on a centre and 1 point on a share nine times in ten, but another choice of orbitals often changes a share by 10 to 60% of itself, and typically moves a centre by 0.1 eV, or by 0.3 for an early metal's d and 0.7 for a metal's p."}, "notes": ["Our DFT code projects the states on free atoms' orbitals, made orthogonal by Löwdin's method, and our own script averages over energy, so counts and shares are approximate.", "A shell's centre is the mean energy of the middle 80% of its filled states, over all its element's atoms, and its marks are the means around their 10% and 90% points. Its count includes its share of the bonds, so a formally empty shell has one too.", "Energies are from the Fermi level, and states are counted down to −12 eV, or −17 for Tl 6s, Tl 6p and P 3p. A shell may have gaps between its marks, so its centre is a mean and needn't be a level. Weight in a distant band can pull a mark far out, and the centre too.", "Densities of states are of both spins, and are converged to about 5%, except beside narrow peaks and in dips. Those at the Fermi level are averaged over about 0.1 eV, so beside a steep edge they take in its tail.", "The rest of the states lies in shells that aren't named, such as most elements' outer s, or in no orbital, as between the atoms. Most metals' empty p shells aren't projected on, so their neighbours' counts and shares take in part of that weight.", "These states are calculated without spin–orbit coupling, which would split Tl 6p."], "values": {"filled_shells": {"Pd 4d": {"electrons_per_atom": 9.2, "centre_eV": -3.08, "lower_mark_eV": -5.2, "upper_mark_eV": -1.4}, "Tl 6s": {"electrons_per_atom": 1.3, "centre_eV": -7.12, "lower_mark_eV": -8.8, "upper_mark_eV": -1.2}, "Tl 6p": {"electrons_per_atom": 1.9, "centre_eV": -3.62, "lower_mark_eV": -6.0, "upper_mark_eV": -1.1}, "P 3p": {"electrons_per_atom": 3.5, "centre_eV": -5.34, "lower_mark_eV": -6.7, "upper_mark_eV": -1.1}}, "states_at_the_fermi_level_per_eV_per_atom": 0.15, "mean_states_per_eV_per_atom_in_ranges_from_the_fermi_level": {"−1.5 to 0 eV": 0.6, "−0.3 to 0 eV": 0.14, "0 to 0.3 eV": 0.18, "0 to 1.5 eV": 0.35}, "shares_at_the_fermi_level_percent": {"Pd 4d": 50, "P 3p": 17, "Tl 6p": 15, "Tl 6s": 4, "the rest": 14}, "states_at_the_fermi_level_per_eV_per_atom_of_its_element": {"Pd 4d": 0.1, "Tl 6s": 0.043, "Tl 6p": 0.15, "P 3p": 0.18}}, "structure": {"cell": {"a": 3.964, "c": 7.068}, "sites": [["Pd", "1a", 0, 0, 0], ["Pd", "4i", 0, 0.5, 0.3034], ["Tl", "1c", 0.5, 0.5, 0], ["P", "1b", 0, 0, 0.5]], "relaxed_in": "r²SCAN", "starting_structure": "a calculated one from the Materials Project"}, "ground_state": {"method": "r²SCAN", "program": "our DFT code", "energy_above_hull_meV_per_atom": 0, "magnetic_order": "none"}, "notes_on_the_results": {"notes": ["Within 1.5 eV of the Fermi level the density of states, per eV and atom and averaged over about 0.1 eV, is highest (1.08) at −1.30 eV. Within 1.5 eV of the Fermi level it is lowest (0.13) at −0.15 eV."]}, "run_times": {"this_property": ["Our DFT code, r²SCAN single point with density of states (7 atoms, 405 k-points, 2,890-point k-mesh for the density of states): 29 s on 4 vCPUs (AMD EPYC)."]}}